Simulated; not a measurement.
{"film": "amorphous In–Ga–Zn oxide (In:Ga:Zn = 1:4:1)", "defect": "none", "method": "Plane-wave PAW DFT in VASP 6.6.1, with the potentials In_d, Ga_d_GW, Zn, O and H, at 450 eV, in a periodic amorphous cell of about 72 metal atoms, made self-consistent at the one k-point (¼, ¼, ¼). Each run begins with a rough one in PBEsol, which in a charged cell gives a BRMIX warning, as it starts from neutral atoms. Every run is a single point at a structure that r²SCAN relaxed in our DFT code, in a cell that a learned potential had quenched. r²SCAN and LAK are meta-GGAs, and HSE06 is a screened hybrid. A quadrupole coupling, as NMR sees it, is C_Q = eQV_zz/h, where V_zz is the largest principal value in size of the electric field gradient at the nucleus, with the atoms at rest and no spin. η is that tensor's asymmetry, from 0 to 1, and near 1 the sign of C_Q means little. Q is 2.85783 for ²H, −25.58 for ¹⁷O, 772 for ¹¹⁵In, 107 for ⁷¹Ga and 122 for ⁶⁷Zn, in mb (Pyykkö, Mol. Phys. 116, 1328, 2018), the last good to 8%. The cores are frozen, so their polarisation is left out. Semicore r²SCAN frees the s and p shells under the metals' d shells, with their _sv_GW potentials at 520 eV. In, Ga and Zn count as bonded to O within 2.65, 2.35 and 2.5 Å, and to H within 2.45, 2.2 and 2.25, and H to O within 1.3.", "film's_making": "The film is modelled by 8 cubic, periodic and stoichiometric cells of 174 atoms, with no surface and no hydrogen of their own. A learned potential cooled each from a melt, at 10 K/ps from 1,900 to 700 K, at no pressure. r²SCAN relaxed the cells to zero pressure, though a cube keeps a shear stress of about 1 GPa, and aged them: it put a vacancy (neutral, and +2) or a proton at each O, or a hydride beside each metal atom, relaxed, undid that and relaxed again, and kept any form that was over 0.04 eV lower with no O–O or metal–metal bond. A wider search can still find lower ones. A sputtered or ALD film isn't made so, and its structure may differ.", "known_errors": "Against PySCF's r²SCAN with all electrons in 11 small molecules, the gradients at In, Ga and Zn were on average 10 to 12% too small with the usual potentials, and 2 to 4% with semicore ones, which free the next s and p shells. With either they were about 4% too small at O, and 3% too large at H. In four cells of amorphous InGaZnO₄, semicore potentials raised In's by 10%, Ga's by 9% and Zn's by 4%. No value here is corrected for that. In five defects' cells with the usual potentials, a cutoff of 600 eV or four k-points moved an element's in r²SCAN by under 1% on average. No larger cell was tried, and no second code has repeated a film.", "lab_check": "Against seven measured couplings of Zn, Ga and O in crystalline oxides and hydroxides, r²SCAN's median miss was 20%, which misses our bar of 15%, LAK's 20% and HSE06's 18%. r²SCAN's were 20 to 26% too small at three Ga, 43% at the one Zn, and up to 17% too large at three O. With semicore potentials, which we tried afterwards, its median miss was 18%. We found none at In or H, or in a film.", "series": "Quadrupole couplings: perfect cells of amorphous In–Ga–Zn oxide (In:Ga:Zn = 1:4:1)", "cell": {"name": "cell 8", "atoms": "In12 Ga48 Zn12 O102", "side_Å": 12.8, "film's_density_g/cm³": 5.53}, "¹¹⁵In": {"columns": "the atom (and its neighbours), its shortest and longest bonds in Å, C_Q in MHz in r²SCAN, LAK, HSE06 and semicore r²SCAN, and η in r²SCAN", "rows": ["0 (6 O) 2.08 2.39 -182 -181 -191 -195 0.99", "1 (6 O) 2.10 2.50 -187 -186 -198 -204 0.43", "2 (5 O) 2.09 2.16 120 118 128 135 0.62", "3 (6 O) 2.14 2.24 -121 -120 -127 -138 0.40", "4 (6 O) 2.10 2.47 161 159 168 179 0.27", "5 (6 O) 2.11 2.28 154 153 161 165 0.90", "6 (4 O) 2.05 2.11 221 219 230 258 0.71", "7 (6 O) 2.12 2.30 -200 -198 -211 -212 0.33", "8 (4 O) 2.04 2.14 -208 -207 -219 -231 0.85", "9 (6 O) 2.12 2.24 -58 -58 -61 -67 0.38", "10 (5 O) 2.05 2.19 200 197 209 227 0.18", "11 (5 O) 2.05 2.39 -197 -195 -208 -205 0.47"], "mean_size_of_C_Q_MHz": {"all": {"r²SCAN": 168, "LAK": 166, "HSE06": 176, "semicore r²SCAN": 185}, "the 3 with 5 O": {"r²SCAN": 172, "LAK": 170, "HSE06": 182, "semicore r²SCAN": 189}, "the 7 with 6 O": {"r²SCAN": 152, "LAK": 151, "HSE06": 160, "semicore r²SCAN": 166}}}, "⁷¹Ga": {"columns": "the atom (and its neighbours), its shortest and longest bonds in Å, C_Q in MHz in r²SCAN, LAK, HSE06 and semicore r²SCAN, and η in r²SCAN", "rows": ["12 (4 O) 1.81 1.86 17.9 18.0 18.6 19.2 0.86", "13 (4 O) 1.81 1.85 14.0 14.0 14.4 15.0 0.57", "14 (4 O) 1.82 1.88 11.4 11.3 11.7 12.8 0.81", "15 (4 O) 1.83 1.94 13.0 12.9 13.4 14.3 0.36", "16 (6 O) 1.90 2.21 26.1 26.5 26.8 27.6 0.17", "17 (4 O) 1.85 1.86 -11.8 -11.7 -12.2 -13.0 0.34", "18 (4 O) 1.82 1.85 11.3 11.3 11.7 12.7 0.34", "19 (4 O) 1.82 1.94 21.4 21.4 22.0 23.0 0.60", "20 (4 O) 1.83 1.91 10.8 10.7 11.3 11.2 0.85", "21 (4 O) 1.84 1.94 -12.9 -12.9 -13.4 -14.0 0.75", "22 (6 O) 1.92 2.26 20.6 20.9 21.1 21.4 0.41", "23 (5 O) 1.81 2.04 22.1 22.3 22.8 24.1 0.25", "24 (5 O) 1.87 2.09 -11.3 -11.4 -11.7 -12.6 0.39", "25 (4 O) 1.83 1.90 11.8 12.0 12.3 12.9 0.77", "26 (5 O) 1.87 2.03 -13.3 -13.4 -13.9 -14.4 0.32", "27 (4 O) 1.82 1.91 15.2 15.3 16.0 16.3 0.86", "28 (4 O) 1.83 1.88 -16.5 -16.6 -17.4 -18.5 0.28", "29 (5 O) 1.84 2.23 -23.9 -24.1 -24.9 -26.4 0.77", "30 (5 O) 1.86 2.09 14.5 14.6 15.0 16.1 0.60", "31 (4 O) 1.84 1.89 -17.5 -17.5 -18.3 -19.1 0.28", "32 (5 O) 1.85 1.97 19.7 19.8 20.4 21.4 0.03", "33 (4 O) 1.83 1.96 24.1 24.4 25.3 26.5 0.85", "34 (4 O) 1.84 1.88 19.5 19.5 20.2 21.1 0.74", "35 (4 O) 1.82 1.89 20.3 20.4 21.1 21.7 0.28", "36 (4 O) 1.85 1.93 13.9 14.0 14.6 15.1 0.71", "37 (6 O) 1.84 2.12 -26.1 -26.5 -27.0 -27.9 0.13", "38 (4 O) 1.83 1.91 12.0 12.0 12.3 12.9 0.89", "39 (5 O) 1.86 2.00 -7.2 -7.4 -7.7 -8.0 0.51", "40 (4 O) 1.80 1.90 25.4 25.3 26.3 27.8 0.23", "41 (4 O) 1.82 1.90 -17.1 -17.0 -17.9 -18.0 0.48", "42 (4 O) 1.82 1.87 13.3 13.5 13.9 14.0 0.50", "43 (4 O) 1.81 1.88 16.5 16.6 17.1 17.9 0.41", "44 (6 O) 1.89 2.24 -19.6 -19.9 -20.3 -20.8 0.47", "45 (4 O) 1.82 1.87 -4.8 -4.8 -5.1 -5.4 0.87", "46 (5 O) 1.84 2.08 -17.3 -17.4 -18.1 -18.9 0.78", "47 (4 O) 1.82 1.88 12.7 12.8 13.1 13.7 0.41", "48 (5 O) 1.88 2.00 10.0 9.9 10.1 11.8 0.10", "49 (4 O) 1.81 1.89 -16.6 -16.7 -17.1 -17.9 0.34", "50 (4 O) 1.80 1.90 -18.8 -18.9 -20.1 -20.9 0.55", "51 (5 O) 1.88 2.03 -19.7 -19.8 -20.4 -21.9 0.99", "52 (5 O) 1.87 2.20 22.2 22.4 23.0 23.5 0.81", "53 (5 O) 1.85 2.06 -20.3 -20.5 -21.2 -22.2 0.54", "54 (4 O) 1.83 1.87 -13.4 -13.3 -14.0 -14.3 0.36", "55 (4 O) 1.81 1.89 -22.5 -22.5 -23.3 -24.4 0.24", "56 (5 O) 1.84 2.12 9.1 9.4 9.7 9.3 0.81", "57 (4 O) 1.83 1.87 16.6 16.7 17.4 17.9 0.68", "58 (5 O) 1.88 1.99 13.3 13.3 13.7 14.6 0.27", "59 (4 O) 1.83 1.91 -20.1 -20.0 -20.7 -21.4 0.30"], "mean_size_of_C_Q_MHz": {"all": {"r²SCAN": 16.4, "LAK": 16.5, "HSE06": 17.1, "semicore r²SCAN": 17.8}, "the 30 with 4 O": {"r²SCAN": 15.8, "LAK": 15.8, "HSE06": 16.4, "semicore r²SCAN": 17.1}, "the 14 with 5 O": {"r²SCAN": 16.0, "LAK": 16.1, "HSE06": 16.6, "semicore r²SCAN": 17.5}, "the 4 with 6 O": {"r²SCAN": 23.1, "LAK": 23.5, "HSE06": 23.8, "semicore r²SCAN": 24.4}}}, "⁶⁷Zn": {"columns": "the atom (and its neighbours), its shortest and longest bonds in Å, C_Q in MHz in r²SCAN, LAK, HSE06 and semicore r²SCAN, and η in r²SCAN", "rows": ["60 (4 O) 1.94 2.10 21.8 22.2 22.4 22.2 0.65", "61 (4 O) 1.91 2.15 34.8 35.4 35.0 36.4 0.47", "62 (4 O) 1.88 2.11 20.1 20.5 20.7 20.1 0.91", "63 (5 O) 1.96 2.26 -28.6 -29.0 -29.6 -29.5 0.21", "64 (5 O) 1.90 2.33 39.9 40.7 40.1 41.1 0.65", "65 (4 O) 1.91 2.11 -23.9 -24.2 -24.9 -25.1 0.62", "66 (4 O) 1.89 2.09 23.9 24.4 24.5 23.9 0.72", "67 (4 O) 1.90 2.16 -27.2 -27.6 -28.4 -27.5 0.77", "68 (5 O) 1.94 2.37 -19.8 -20.3 -20.5 -20.9 0.99", "69 (4 O) 1.97 2.11 -21.4 -21.7 -22.3 -23.0 0.57", "70 (4 O) 1.94 2.01 14.6 14.8 14.7 15.2 0.15", "71 (5 O) 1.94 2.39 -17.5 -17.9 -18.0 -18.5 0.39"], "mean_size_of_C_Q_MHz": {"all": {"r²SCAN": 24.5, "LAK": 24.9, "HSE06": 25.1, "semicore r²SCAN": 25.3}, "the 8 with 4 O": {"r²SCAN": 23.5, "LAK": 23.8, "HSE06": 24.1, "semicore r²SCAN": 24.2}, "the 4 with 5 O": {"r²SCAN": 26.5, "LAK": 27.0, "HSE06": 27.0, "semicore r²SCAN": 27.5}}}, "¹⁷O": {"columns": "the atom (and its neighbours), its shortest and longest bonds in Å, C_Q in MHz in r²SCAN, LAK, HSE06 and semicore r²SCAN, and η in r²SCAN", "rows": ["72 (Ga3) 1.81 1.93 4.83 4.44 5.07 4.84 0.23", "73 (InGa2) 1.81 2.12 5.25 4.89 5.49 5.25 0.56", "74 (InGa2Zn) 1.94 2.12 3.83 3.67 3.97 3.83 0.96", "75 (InGaZn) 1.82 2.12 5.22 4.85 5.41 5.23 0.41", "76 (Ga3) 1.86 1.94 5.33 5.03 5.52 5.35 0.48", "77 (GaZn2) 1.83 1.97 5.09 4.81 5.22 5.09 0.96", "78 (Ga3) 1.85 1.98 6.05 5.73 6.23 6.07 0.35", "79 (In2Ga) 1.83 2.15 4.84 4.50 5.06 4.84 0.54", "80 (InGa2) 1.91 2.12 3.62 3.42 3.76 3.62 0.53", "81 (InGa2) 1.85 2.09 5.57 5.16 5.82 5.57 0.67", "82 (Ga3) 1.84 2.13 6.03 5.70 6.20 6.05 0.38", "83 (In2Ga2) 1.87 2.50 3.99 3.76 4.14 4.00 0.19", "84 (InGa2) 1.80 2.16 5.50 5.18 5.68 5.50 0.62", "85 (In2Ga2) 1.92 2.28 -1.55 -1.43 -1.64 -1.55 0.17", "86 (Ga2Zn2) 1.89 2.20 -1.59 -1.55 -1.65 -1.59 0.23", "87 (Ga3Zn) 1.89 2.26 2.73 2.61 2.80 2.73 0.90", "88 (Ga3) 1.82 1.97 4.04 3.80 4.15 4.05 0.22", "89 (Ga3Zn) 1.90 2.10 -3.13 -3.04 -3.24 -3.15 0.92", "90 (Ga2Zn) 1.83 1.98 5.34 5.13 5.44 5.36 0.83", "91 (InGaZn) 1.82 2.08 4.83 4.51 5.00 4.84 0.43", "92 (Ga2Zn2) 1.87 2.39 4.51 4.32 4.62 4.51 0.56", "93 (Ga3) 1.83 2.02 4.95 4.71 5.04 4.97 0.28", "94 (Ga3) 1.84 1.93 5.77 5.39 5.97 5.80 0.43", "95 (InGa2) 1.86 2.12 6.35 5.95 6.56 6.37 0.78", "96 (Ga3) 1.85 2.09 3.89 3.71 4.01 3.91 0.63", "97 (InGa2) 1.85 2.16 5.40 5.06 5.63 5.42 0.49", "98 (InGa2) 1.84 2.15 6.36 5.96 6.55 6.37 0.51", "99 (Ga3) 1.81 1.91 5.17 4.85 5.36 5.19 0.20", "100 (In2Zn2) 1.96 2.26 1.93 1.81 2.03 1.93 0.93", "101 (Ga3) 1.87 1.89 5.99 5.69 6.17 6.01 0.09", "102 (InGa2) 1.84 2.19 5.21 4.95 5.36 5.23 0.58", "103 (Ga2Zn) 1.83 1.99 4.71 4.45 4.86 4.73 0.86", "104 (In3Ga) 2.00 2.30 3.30 3.03 3.48 3.30 0.65", "105 (In2Ga2) 1.89 2.47 3.81 3.68 3.87 3.81 0.30", "106 (InGa2) 1.87 2.10 3.29 2.98 3.54 3.29 0.69", "107 (InGa2) 1.84 2.05 5.01 4.67 5.22 5.02 0.18", "108 (In2GaZn) 1.96 2.23 2.04 1.82 2.24 2.04 0.80", "109 (Ga3Zn) 1.84 2.23 3.33 3.18 3.43 3.34 0.74", "110 (InGa2) 1.86 2.13 5.80 5.47 5.96 5.81 0.48", "111 (Ga2Zn) 1.82 1.93 4.29 4.09 4.41 4.30 0.27", "112 (Ga3) 1.84 1.98 5.56 5.29 5.72 5.57 0.55", "113 (Ga3) 1.85 2.09 4.37 4.17 4.49 4.38 0.28", "114 (InGa2Zn) 1.90 2.39 -3.83 -3.73 -3.90 -3.83 0.85", "115 (Ga2Zn) 1.82 2.08 3.81 -3.64 3.95 3.82 1.00", "116 (InGa2) 1.84 2.17 3.75 3.43 3.99 3.77 0.46", "117 (InGa2) 1.83 2.07 5.86 5.45 6.09 5.87 0.20", "118 (InGa3) 1.89 2.21 -2.11 -2.02 -2.16 -2.12 0.32", "119 (Ga2Zn) 1.87 1.94 5.52 5.27 5.63 5.52 0.27", "120 (InGa2) 1.86 2.18 4.57 4.25 4.73 4.58 0.90", "121 (Ga2Zn) 1.84 2.03 3.74 3.61 3.84 3.76 0.49", "122 (In2Zn2) 2.01 2.20 2.08 1.92 2.21 2.07 0.35", "123 (InGa2Zn) 1.88 2.18 1.65 1.51 1.78 1.66 0.89", "124 (Ga2Zn) 1.85 1.94 4.60 4.31 4.72 4.61 0.31", "125 (InGaZn) 1.83 2.15 5.02 4.62 5.25 5.03 0.50", "126 (Ga2Zn) 1.84 2.00 5.27 4.97 5.43 5.28 0.54", "127 (Ga3) 1.81 1.97 4.00 3.86 4.05 4.01 0.56", "128 (Ga3) 1.86 2.05 5.12 4.85 5.29 5.13 0.36", "129 (InGa2) 1.84 2.14 5.29 4.88 5.55 5.30 0.33", "130 (Ga3) 1.86 1.95 6.08 5.75 6.25 6.09 0.16", "131 (InGa2) 1.81 2.09 4.58 4.23 4.80 4.59 0.15", "132 (Ga3) 1.81 1.95 4.89 4.53 5.08 4.91 0.79", "133 (Ga3) 1.83 1.96 4.70 4.47 4.84 4.71 0.28", "134 (InGa2Zn) 1.87 2.33 -3.47 -3.27 -3.61 -3.49 0.95", "135 (Ga3) 1.82 1.93 4.83 4.53 4.96 4.84 0.46", "136 (Ga3) 1.83 2.26 6.70 6.38 6.86 6.72 0.34", "137 (GaZn3) 1.84 2.16 -3.37 -3.17 -3.54 -3.38 0.95", "138 (In2Ga) 1.82 2.12 5.10 4.67 5.37 5.10 0.55", "139 (Ga3) 1.86 1.90 4.82 4.57 4.96 4.83 0.39", "140 (InGaZn) 1.88 2.04 5.25 5.00 5.42 5.25 0.80", "141 (InGaZn) 1.83 2.08 5.65 5.17 5.89 5.65 0.25", "142 (In2Ga) 1.85 2.13 4.86 4.52 5.11 4.87 0.34", "143 (InGa2Zn) 1.84 2.23 -3.66 -3.46 -3.84 -3.66 0.31", "144 (Ga3) 1.85 1.91 4.72 4.44 4.85 4.73 0.23", "145 (InGaZn) 1.90 2.10 5.27 4.99 5.45 5.27 0.85", "146 (InGa2) 1.83 2.23 5.60 5.20 5.82 5.61 0.30", "147 (Ga3) 1.87 1.90 6.56 6.16 6.74 6.59 0.22", "148 (InGa3) 1.85 2.24 1.82 1.67 1.96 1.82 0.30", "149 (Ga3Zn) 1.88 2.15 -3.83 -3.69 -3.95 -3.84 0.46", "150 (InGa2) 1.84 2.24 4.15 3.88 4.30 4.16 0.24", "151 (Ga3) 1.87 2.03 5.85 5.54 6.05 5.87 0.17", "152 (InGaZn) 1.80 2.39 5.19 4.79 5.36 5.21 0.94", "153 (Ga2Zn) 1.81 1.95 3.88 3.61 4.07 3.90 0.89", "154 (GaZn2) 1.84 1.91 4.44 4.25 4.54 4.45 0.34", "155 (In2GaZn) 2.00 2.13 1.62 1.50 1.71 1.63 0.30", "156 (Ga4) 1.89 2.12 1.87 1.81 1.92 1.87 0.83", "157 (Ga2Zn) 1.85 1.99 5.62 5.33 5.77 5.62 0.72", "158 (Ga2Zn) 1.81 2.05 4.91 4.70 5.02 4.91 0.78", "159 (Ga2Zn) 1.82 2.06 6.03 5.74 6.13 6.05 0.30", "160 (InGa2) 1.81 2.38 4.26 3.88 4.51 4.28 0.86", "161 (InGaZn) 1.83 2.05 4.90 4.48 5.13 4.90 0.84", "162 (InGa2) 1.82 2.21 4.92 4.62 5.13 4.94 0.64", "163 (Ga2Zn) 1.84 1.97 -4.77 -4.61 -4.91 -4.80 0.99", "164 (InGaZn) 1.82 2.14 5.41 5.07 5.58 5.42 0.41", "165 (Ga2Zn) 1.84 1.94 5.37 5.16 5.44 5.38 0.48", "166 (In2Ga) 1.86 2.10 6.55 6.06 6.81 6.54 0.57", "167 (Ga3) 1.84 1.90 6.25 5.96 6.40 6.27 0.17", "168 (InGa2) 1.82 2.18 5.20 4.88 5.38 5.22 0.30", "169 (InGa2Zn) 1.88 2.27 1.73 1.62 1.85 1.75 0.86", "170 (Ga3) 1.83 1.94 5.86 5.52 6.04 5.88 0.28", "171 (InGaZn) 1.86 2.11 4.15 3.92 4.37 4.14 0.33", "172 (InGa2) 1.99 2.11 3.40 3.23 3.53 3.40 0.81", "173 (Ga3Zn) 1.83 2.24 -2.86 -2.70 -3.02 -2.88 0.84"], "mean_size_of_C_Q_MHz": {"all": {"r²SCAN": 4.52, "LAK": 4.25, "HSE06": 4.68, "semicore r²SCAN": 4.53}, "the 77 with 3 metals": {"r²SCAN": 5.08, "LAK": 4.77, "HSE06": 5.25, "semicore r²SCAN": 5.09}, "the 25 with 4 metals": {"r²SCAN": 2.79, "LAK": 2.64, "HSE06": 2.9, "semicore r²SCAN": 2.79}}}, "run_times": ["r²SCAN ground state, with core levels and field gradients, in VASP (174 atoms): 799 s on 16 vCPUs (AMD EPYC).", "LAK ground state, with core levels and field gradients, in VASP (174 atoms): 849 s on 16 vCPUs (AMD EPYC).", "HSE06 ground state, with core levels and field gradients, in VASP (174 atoms): 2,647 s on 16 vCPUs (Intel Xeon).", "semicore r²SCAN ground state, with core levels and field gradients, in VASP (174 atoms): 2,435 s on 16 vCPUs (Intel Xeon)."]}